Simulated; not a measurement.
{"formula": "K2Ni(C4O2S2)2·2H2O", "space_group": "P2_1/c", "property": "electric field gradients and quadrupole couplings", "method": {"name": "r²SCAN+rVV10", "program": "our DFT code", "known_error": "In our tests on 74 crystals, 83 quadrupole couplings of various elements lay typically 10% from the measured ones, and within 25% four times in five, though small ones can be far off."}, "notes": ["The gradients are for atoms at rest. Vzz is the tensor's principal value of largest size. A coupling is the size of eQVzz/h, for the isotope's tabulated quadrupole moment Q (Stone, IAEA, INDC(NDS)-0833, 2021). A site's number counts its element's sites in the structure's order.", "The gradient at Ni is less sure than the known error says. In our repeats of gradients over 0.3 × 10²¹ V/m² that passed our other checks, our DFT code's and VASP's sizes differed by over a quarter at 17 of 48 sites of Ni and 12 of 44 of Ir, against 4% of all others.", "Our tests had no ²H. Where water or a CH₃, NH₃ or NH₄ group turns, a measured coupling is an average, and can be far smaller.", "The remaining notes are on the crystal's structure and ground state.", "The gap in r²SCAN+rVV10 is typically 20 to 30% too narrow, by our tests."], "caution": "Some of these results are doubtful; see the notes after them.", "values": {"sites": {"K": {"Vzz_1e21_V_per_m2": 2.27, "asymmetry": 0.85, "Vzz_axis": "at 63° to its shortest bond (to O)", "isotope": "39K", "quadrupole_coupling_size_MHz": 3.31, "highest_NQR_line_MHz": 1.84}, "Ni": {"Vzz_1e21_V_per_m2": -18.3, "asymmetry": 0.41, "isotope": "61Ni", "quadrupole_coupling_size_MHz": 71.8, "highest_NQR_line_MHz": 36.9}, "H1": {"Vzz_1e21_V_per_m2": 4.03, "asymmetry": 0.12, "isotope": "2H", "quadrupole_coupling_size_MHz": 0.278, "highest_NQR_line_MHz": 0.217}, "H2": {"Vzz_1e21_V_per_m2": 4.1, "asymmetry": 0.11, "isotope": "2H", "quadrupole_coupling_size_MHz": 0.283, "highest_NQR_line_MHz": 0.22}, "C1": {"Vzz_1e21_V_per_m2": 2.93, "asymmetry": 0.75}, "C2": {"Vzz_1e21_V_per_m2": 2.71, "asymmetry": 0.82}, "C3": {"Vzz_1e21_V_per_m2": 3.74, "asymmetry": 0.14}, "C4": {"Vzz_1e21_V_per_m2": 3.59, "asymmetry": 0.16}, "O1": {"Vzz_1e21_V_per_m2": -15.3, "asymmetry": 0.77, "isotope": "17O", "quadrupole_coupling_size_MHz": 9.47, "highest_NQR_line_MHz": 2.6}, "O2": {"Vzz_1e21_V_per_m2": -14.1, "asymmetry": 0.07, "isotope": "17O", "quadrupole_coupling_size_MHz": 8.74, "highest_NQR_line_MHz": 2.62}, "O3": {"Vzz_1e21_V_per_m2": -14.2, "asymmetry": 0.07, "isotope": "17O", "quadrupole_coupling_size_MHz": 8.82, "highest_NQR_line_MHz": 2.64}, "S1": {"Vzz_1e21_V_per_m2": 15.5, "asymmetry": 0.12, "isotope": "33S", "quadrupole_coupling_size_MHz": 25.9, "highest_NQR_line_MHz": 13.0}, "S2": {"Vzz_1e21_V_per_m2": 15.9, "asymmetry": 0.06, "isotope": "33S", "quadrupole_coupling_size_MHz": 26.7, "highest_NQR_line_MHz": 13.3}}}, "structure": {"cell": {"a": 8.065, "b": 15.178, "c": 5.879, "beta": 91.04}, "sites": [["K", "4e", 0.4477, 0.1474, 0.0088], ["Ni", "2a", 0, 0, 0], ["H", "4e", 0.1297, 0.2065, 0.74], ["H", "4e", 0.2286, 0.183, 0.5311], ["C", "4e", 0.221, 0.5145, 0.9122], ["C", "4e", 0.2187, 0.6009, 0.8291], ["C", "4e", 0.3357, 0.537, 0.0996], ["C", "4e", 0.337, 0.6308, 0.0075], ["O", "4e", 0.2362, 0.217, 0.6705], ["O", "4e", 0.4077, 0.0005, 0.7562], ["O", "4e", 0.414, 0.6972, 0.0593], ["S", "4e", 0.1197, 0.0695, 0.2851], ["S", "4e", 0.1101, 0.6294, 0.591]], "relaxed_in": "r²SCAN+rVV10", "starting_structure": "a calculated one from the Open Quantum Materials Database"}, "ground_state": {"method": "r²SCAN+rVV10", "program": "our DFT code", "energy_above_hull_meV_per_atom": 288, "magnetic_order": "none"}, "notes_on_the_results": {"notes": ["Where the asymmetry is near 1, Vzz's sign and axis say little."]}, "run_times": {"this_property": ["Our DFT code, r²SCAN+rVV10 single point with electric field gradients (50 atoms, 56 k-points): 27 s on 16 vCPUs (AMD EPYC)."]}}